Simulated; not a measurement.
{"formula": "SrIr4B4", "space_group": "P4_2/n", "property": "relaxed structure and formation energy", "method": {"name": "r²SCAN", "program": "our DFT code", "known_error": "On alloys and other crystals with few anions or none in our tests, it missed measured formation enthalpies by 0.05 eV per atom and volumes by 1.5% on average. Its competing phases and elements may have used any of our builds. Put on one zero, their energies agreed within 0.13 meV per atom in nine of ten, but about one magnetic run in fifty ended in another state."}, "notes": ["A learned potential took the relaxation's first steps, and DFT finished it. No distortion of lower symmetry was looked for, except any that an order of spins or orbitals brings, so the crystal may be unstable against one.", "The values with spin–orbit coupling rest on a further run, with no atom moved. All the others leave it out. In our tests on six compounds, our DFT code and VASP differed by 0.01 eV per atom on average in the coupling's effect on the formation energy.", "The hull is built from a list of measured and predicted phases of these elements, in the same method. Most of those were relaxed by a learned potential and then loosely by DFT, which in a few left the potential's cell as it was.", "In our tests the cohesive energies of 22 transition metals missed by 0.4 eV per atom on average, and a compound carries its elements' errors in proportion.", "The states at the Fermi level are averaged over about 0.1 eV.", "The formation energy is relative to fcc Sr (ferromagnetic in r²SCAN, unlike the real metal; the moments lower that metal by about 8 meV per Sr atom), fcc Ir and α-rhombohedral B.", "Our list of phases has no other structure of this formula, so none was compared."], "structure": {"origin_choice": 2, "cell": {"a": 7.701, "c": 3.95}, "sites": [["Sr", "2a", 0.25, 0.25, 0.25], ["Ir", "8g", 0.0958, 0.6391, 0.146], ["B", "8g", 0.0291, 0.9077, 0.145]], "relaxed_in": "r²SCAN", "before_relaxation": {"source": "a calculated one from the Alexandria database", "space_group": "P4_2/n", "origin_choice": 2, "cell": {"a": 7.738, "c": 3.99}, "sites": [["Sr", "2a", 0.25, 0.25, 0.25], ["Ir", "8g", 0.0963, 0.6384, 0.1443], ["B", "8g", 0.0304, 0.9084, 0.1436]]}}, "values": {"formation_energy_eV_per_atom": -0.529, "energy_above_hull_meV_per_atom": 0, "cohesive_energy_eV_per_atom": 6.65, "band_gap_eV": 0.0, "states_at_fermi_level_per_eV_per_atom": 0.51, "unenhanced_sommerfeld_coefficient_mJ_per_K2_per_mol_of_atoms": 1.21, "density_g_per_cm3": 12.75, "volume_Å3_per_atom": 13.02, "magnetic_order": "none", "formation_energy_with_spin_orbit_eV_per_atom": -0.513, "band_gap_with_spin_orbit_eV": 0.0, "states_at_fermi_level_with_spin_orbit_per_eV_per_atom": 0.49, "dimensions_of_bonding": 3, "is_polar": false, "nearest_neighbours_Å": {"B–B": 1.88, "Ir–B": 2.11, "Sr–B": 2.92}, "neighbours": {"Sr": "12 B (4 at 2.92, 4 at 3.16 and 4 at 3.44 Å) and 8 Ir (4 at 3.20 and 4 at 3.25 Å)", "Ir": "4 B (1 at 2.11, 1 at 2.13 and 2 at 2.15 Å), 6 Ir (1 at 2.84, 4 at 2.86 and 1 at 2.93 Å) and 2 Sr at 3.20 and 3.25 Å", "B": "1 B at 1.88 Å, 4 Ir (1 at 2.11, 1 at 2.13 and 2 at 2.15 Å) and 3 Sr (1 at 2.92, 1 at 3.16 and 1 at 3.44 Å)"}, "shortest_distances_of_other_pairs_Å": {"Sr–Sr": 3.95}, "lowest_mixture_of_other_formulas": [{"formula": "SrIr2B2", "space_group": "Fddd", "share_of_atoms": 0.556, "formation_energy_eV_per_atom": -0.728, "structure_is_from": "the Materials Project"}, {"formula": "IrB", "space_group": "Cmcm", "share_of_atoms": 0.444, "formation_energy_eV_per_atom": -0.26, "structure_is_by_analogy": true}], "energy_above_that_mixture_meV_per_atom": -9}, "notes_on_the_results": {"notes": ["The relaxed crystal is itself among the listed phases, one from Alexandria.", "No lower state came from starting with parallel or opposed spins."]}, "run_times": {"relaxation_and_ground_state": ["The learned potential PET-MAD, first guess at the structure, which DFT may not use (18 atoms): 13 s on 4 vCPUs (AMD EPYC).", "Our DFT code, r²SCAN single point, 8 runs: from 7 s (18 atoms, 160 k-points, light settings) to 59 s (18 atoms, 160 k-points, spin-polarised, light settings) on 4 vCPUs, summing to 3.6 min.", "Our DFT code, r²SCAN single point, 4 runs (18 atoms): from 8 s to 10 s (both of those: 160 k-points, spin-polarised, light settings) on 16 vCPUs (AMD EPYC), summing to 37 s.", "Our DFT code, r²SCAN relaxation (18 atoms, 160 k-points, 7 steps): 31 s on 4 vCPUs (Intel Xeon 6975P-C).", "Our DFT code, r²SCAN single point with band energies (18 atoms, 180 k-points, bands at 152 k-points): 45 s on 4 vCPUs (Intel Xeon 6975P-C).", "Our DFT code, r²SCAN single point with density of states (18 atoms, 108 k-points, 864-point k-mesh for the density of states): 32 s on 4 vCPUs (Intel Xeon 6975P-C).", "Our DFT code, r²SCAN+SOC single point with density of states (18 atoms, 108 k-points, 864-point k-mesh for the density of states): 42 s on 16 vCPUs (AMD EPYC).", "Together these used 44 vCPU-minutes."]}}